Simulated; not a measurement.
{"formula": "BaLaAuTe3", "space_group": "Pnma", "property": "Bader charges", "method": {"name": "r²SCAN+rVV10, with Bader's analysis of the density", "program": "our DFT code", "known_error": "In our tests on over 100 crystals, our DFT code's and VASP's mean charges of an element differed by 0.01 e in the median, and by about 0.3 e at most, in perchlorates, where our DFT code's match a calculation with all the electrons."}, "notes": ["Sites are numbered by element in the order of the structure's list, and are given only where an element's atoms differ by 0.05 e or more.", "A Bader charge is not an oxidation state: in a salt it's usually smaller, and in an alloy it also counts how the atoms share the space.", "Our own script averages the atoms' charges, and gives any maximum of the density on a bond between two like atoms of a non-metal or metalloid to those atoms.", "The values leave out spin–orbit coupling.", "The remaining notes are on the crystal's structure and ground state.", "Without spin–orbit coupling, a narrow gap in r²SCAN+rVV10 of a compound of Sb, Te, Hg or Tl can be too wide as well as too narrow.", "With spin–orbit coupling a gap in r²SCAN+rVV10 is usually too narrow, so it needn't be nearer the real one than the gap without."], "caution": "The crystal's structure or ground state is in some doubt; see the notes after the results.", "structure": {"cell": {"a": 11.786, "b": 4.556, "c": 15.02}, "sites": [["Ba", "4c", 0.2368, 0.25, 0.0039], ["La", "4c", 0.4883, 0.25, 0.2468], ["Au", "4c", 0.2531, 0.25, 0.717], ["Te", "4c", 0.0709, 0.25, 0.6019], ["Te", "4c", 0.2403, 0.25, 0.3301], ["Te", "4c", 0.4474, 0.25, 0.609]], "relaxed_in": "r²SCAN+rVV10", "starting_structure": "a calculated one from the Open Quantum Materials Database"}, "values": {"mean_charges_e": {"Ba": 1.42, "La": 1.73, "Au": -0.42, "Te": -0.91}, "charges_of_unlike_sites_e": {"Te1": -0.91, "Te2": -0.82, "Te3": -0.99}, "mean_basin_volumes_Å3": {"Ba": 28.5, "La": 22.8, "Au": 26.9, "Te": 41.2}}, "ground_state": {"method": "r²SCAN+rVV10", "program": "our DFT code", "energy_above_hull_meV_per_atom": 0, "magnetic_order": "none"}, "notes_on_the_results": {"notes": ["The remaining notes are on the crystal's structure and ground state.", "The ground state's band edges weren't searched for again with spin–orbit coupling, so its gap with that may be too wide."]}, "run_times": {"this_property": ["Our DFT code, r²SCAN+rVV10 single point with Bader charges (24 atoms, 60 k-points): 18 s on 16 vCPUs (AMD EPYC)."]}}